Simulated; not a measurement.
{"material": "amorphous SiO₂/largely crystalline HfO₂ with an oxide layer of 50% B and 50% Pa, at 3.6×10¹⁴ cations/cm²", "family": "thinner and thicker dipole layers between amorphous silica and largely crystalline hafnia", "design": {"dopant": "Pa", "codopant": "B", "share": 50, "cations": 4}, "added_cations_1e14_per_cm2": {"B": 1.81, "Pa": 1.81}, "method": "Learned potentials made this structure. NEP89 quenched the two films, and PET-MAD relaxed them, and then, with every mass set to 25 u, melted the middle of the stack at 5000 K, held it at 3200 K for 4.5 ps, cooled it to 1400 K in 9 ps and then to 100 K, and relaxed it. r²SCAN at 500 eV (PAW, Γ point, dipole correction) then relaxed it for up to 12 steps, towards 0.12 eV/Å. Atoms tagged 0 stayed where the potentials put them, and those tagged 2 moved as one body. The undoped stacks' and crystalline oxides' values were calculated beforehand in the DFT code, with the same PAW files. A threshold shift is the vacuum step of a blank, which is the same stack with a layer of HfO₂, less this stack's. The blank's layer has as many cations as this one. What HSE06 adds to the blank is taken from a blank with eight. No cell was tested for whether bonds still join the silica to the hafnia.", "check_against_measurements": "At this dose the method failed its check. With La, Al and Y, mean shifts from the blank were 0.165 V off, where predicting no shift gives 0.166, though the three came out in the measured order. From the stack with no layer, which wasn't the check's zero, they were 0.05 V off. The measured values were interpolated or scaled from other doses, and the other elements and quantities are unchecked at this one. No measured shift was compared for B. No measured shift was compared for Pa.", "limits": "There is no silicon channel, gate metal or fixed charge, and the layer was put at the interface by hand. The potentials have no explicit long-range electrostatics. PET-MAD's energies favour large dipoles more than r²SCAN's do, so it probably exaggerates differences between layers. The slab's free faces can set its gap. The melt's height is fixed by an assumed volume for each oxide, which the added thickness mostly repeats.", "note": "This is one small glass. Its step scatters from glass to glass by 0.6 to 1.2 V, depending on the layer, so only the mean of many is a prediction. A state's shares are as the DFT code divides it among the atoms, and another division would give other shares.", "zero_of_the_shifts": "The blank only adds HfO₂ to HfO₂, which should shift nothing, yet its vacuum step lies 0.21 ± 0.05 V from that of the stack with no layer, for an unknown cause. So the zero of these shifts is unsure by about that much, and those from the blank were mostly more negative than the measured ones.", "threshold_shift_of_all_cells_V": {"mean": -0.231, "standard_error": 0.065, "cells": 126, "mean_from_the_stack_with_no_layer": -0.014}, "r2SCAN": {"vacuum_step_hafnia_less_silica_eV": -0.939, "slab_gap_eV": 2.768, "highest_filled_state_shares": {"O": 0.95, "Si": 0.0, "Hf": 0.05, "Pa": 0.0, "B": 0.01}, "lowest_empty_state_shares": {"O": 0.09, "Si": 0.0, "Hf": 0.0, "Pa": 0.9, "B": 0.0}, "threshold_shift_V": -0.673, "largest_force_left_eV_per_angstrom": 0.099, "dopants": {"B": {"effective_coordination_number": 2.98, "oxygen_bond_angstrom": 1.363, "share_of_its_oxygens_on_Si": 0.33, "share_of_its_oxygens_on_Hf": 0.83}, "Pa": {"effective_coordination_number": 5.29, "oxygen_bond_angstrom": 2.149, "share_of_its_oxygens_on_Si": 0.36, "share_of_its_oxygens_on_Hf": 0.73}}, "Si_O_Si_bridges": 42, "oxygens_on_one_Si": 12, "O_O_bonds": 0}, "structure_from_the_learned_potentials": {"cell_angstrom": [10.5, 10.5, 28.0], "elements": "O O O O O O Si O O O O Si O Si O O O O O O Si Si O O O Si O O Si Si O O Si O O O Si Si O O O Si O Si O Si O O O O O Si Si Si O O Si Si O Si O Si O Si O O O Si O O O Si O Hf Hf O O Hf O Hf Hf O O Hf O O Hf O O O O O Hf Hf Hf O O O O O O Hf O Hf O O O Hf O Hf O Hf Hf Hf O O Hf O O O O O O Hf O O O O O O O O Hf O O O Hf Hf O O Hf Hf O O O O Pa O B O O O O B O Pa", "tags": "011100101001001010101011100101000010110010110100011001110010010011011101122211221122222221111111222122221222111221111121211112221121122121222111111111111111", "positions_angstrom": [[5.513, 0.102, 5.641], [9.761, 0.611, 9.952], [10.284, 6.709, 12.274], [7.833, 7.542, 12.62], [1.048, 9.253, 6.404], [4.401, 6.578, 8.529], [4.314, 3.403, 9.731], [0.268, 1.223, 5.6], [7.041, 6.35, 16.426], [9.171, 1.807, 7.586], [7.974, 6.078, 5.472], [4.502, 0.544, 11.098], [6.774, 4.021, 6.45], [9.333, 6.546, 8.213], [8.606, 1.343, 12.17], [2.059, 8.61, 8.718], [9.59, 9.316, 11.89], [5.366, 3.629, 8.531], [9.652, 6.82, 9.781], [2.837, 3.448, 9.091], [5.261, 7.58, 9.466], [8.251, 4.642, 6.25], [4.422, 4.557, 10.878], [6.507, 6.98, 10.306], [3.992, 0.782, 16.02], [6.03, 10.327, 8.655], [4.247, 4.987, 6.487], [5.882, 0.012, 10.29], [10.263, 1.562, 8.738], [2.687, 8.718, 10.215], [8.074, 7.434, 7.658], [4.642, 2.486, 6.232], [9.298, 1.867, 5.966], [9.106, 3.44, 5.528], [0.65, 0.902, 12.271], [2.879, 0.58, 6.14], [6.677, 2.432, 16.548], [0.448, 6.666, 10.795], [4.71, 0.629, 8.114], [7.489, 8.835, 5.545], [4.637, 3.855, 13.644], [4.408, 0.924, 6.524], [1.522, 7.886, 10.975], [1.227, 2.32, 12.803], [7.22, 0.104, 7.601], [5.259, 4.317, 12.242], [5.75, 8.758, 8.418], [9.016, 5.047, 7.639], [2.831, 7.26, 6.584], [1.798, 3.113, 11.52], [3.106, 10.233, 10.684], [1.318, 0.357, 6.52], [1.547, 7.996, 7.31], [1.522, 3.733, 10.046], [5.913, 5.786, 12.624], [1.196, 5.305, 10.311], [7.268, 7.373, 6.225], [4.265, 6.544, 6.907], [10.114, 2.943, 16.771], [5.257, 3.793, 6.919], [1.049, 0.831, 8.057], [7.143, 6.403, 11.693], [5.643, 7.14, 6.265], [7.098, 10.354, 5.989], [4.374, 2.026, 10.514], [4.12, 8.012, 10.517], [0.276, 7.023, 7.593], [9.763, 0.383, 11.571], [8.159, 5.174, 11.408], [0.23, 2.988, 9.398], [8.124, 0.929, 5.328], [9.393, 7.979, 12.797], [7.047, 9.513, 16.891], [0.394, 1.854, 22.242], [0.395, 7.109, 22.24], [5.647, 3.008, 22.663], [4.611, 3.955, 16.187], [4.302, 1.818, 14.359], [9.148, 8.259, 22.665], [9.146, 9.694, 21.136], [3.996, 0.271, 17.952], [9.113, 9.698, 19.01], [2.14, 8.257, 22.666], [7.394, 7.111, 22.245], [7.394, 0.605, 20.655], [3.894, 0.605, 20.653], [2.145, 4.444, 21.143], [5.645, 8.259, 22.672], [9.145, 5.817, 22.613], [8.097, 1.557, 16.676], [6.213, 2.231, 15.024], [3.966, 8.667, 17.155], [5.879, 7.965, 16.722], [6.024, 5.027, 15.201], [7.449, 0.218, 18.409], [5.656, 4.506, 19.038], [7.398, 3.331, 20.848], [3.895, 5.856, 20.658], [0.398, 5.848, 20.66], [4.78, 6.738, 15.256], [0.396, 3.322, 20.851], [3.894, 7.107, 22.244], [5.642, 0.567, 22.61], [2.144, 9.692, 21.135], [0.954, 0.491, 17.596], [0.395, 8.572, 20.842], [2.147, 5.815, 22.614], [5.646, 4.448, 21.139], [9.041, 6.924, 18.29], [0.921, 2.235, 18.391], [9.765, 8.289, 14.321], [5.644, 9.696, 21.141], [9.148, 4.446, 21.142], [7.437, 5.652, 18.399], [5.595, 9.981, 19.028], [10.491, 8.654, 16.494], [0.442, 9.202, 18.273], [2.103, 3.061, 16.782], [2.143, 3.004, 22.671], [7.112, 3.968, 16.851], [3.895, 3.33, 20.854], [3.408, 5.994, 17.569], [1.801, 4.286, 19.035], [3.569, 7.604, 18.829], [6.396, 3.192, 11.926], [9.144, 0.564, 22.609], [3.896, 8.579, 20.856], [0.394, 0.598, 20.657], [2.999, 1.864, 18.692], [9.113, 4.55, 19.023], [7.394, 5.858, 20.661], [7.753, 4.506, 14.227], [2.745, 6.526, 15.648], [9.145, 3.007, 22.668], [5.643, 5.817, 22.613], [5.836, 1.723, 17.776], [7.395, 1.861, 22.238], [0.16, 5.827, 18.429], [7.394, 8.579, 20.854], [2.143, 0.562, 22.607], [3.894, 1.857, 22.239], [1.046, 3.874, 15.363], [2.504, 9.539, 19.028], [9.256, 1.845, 18.638], [0.03, 3.22, 13.552], [2.319, 5.072, 14.484], [3.828, 3.848, 18.093], [0.798, 5.539, 16.512], [9.137, 2.2, 17.346], [1.585, 7.934, 14.926], [5.72, 7.196, 18.545], [4.586, 0.686, 12.72], [1.494, 7.363, 18.632], [0.3, 8.287, 15.232], [2.27, 2.24, 14.034], [8.353, 3.406, 12.661]]}, "structure_after_r2SCAN": {"cell_angstrom": [10.5, 10.5, 28.0], "elements": "O O O O O O Si O O O O Si O Si O O O O O O Si Si O O O Si O O Si Si O O Si O O O Si Si O O O Si O Si O Si O O O O O Si Si Si O O Si Si O Si O Si O Si O O O Si O O O Si O Hf Hf O O Hf O Hf Hf O O Hf O O Hf O O O O O Hf Hf Hf O O O O O O Hf O Hf O O O Hf O Hf O Hf Hf Hf O O Hf O O O O O O Hf O O O O O O O O Hf O O O Hf Hf O O Hf Hf O O O O Pa O B O O O O B O Pa", "tags": "011100101001001010101011100101000010110010110100011001110010010011011101122211221122222221111111222122221222111221111121211112221121122121222111111111111111", "positions_angstrom": [[5.513, 0.102, 5.641], [9.689, 0.576, 9.878], [10.273, 6.663, 12.255], [7.811, 7.486, 12.573], [1.048, 9.253, 6.404], [4.401, 6.578, 8.529], [4.308, 3.378, 9.714], [0.268, 1.223, 5.6], [6.946, 6.034, 16.322], [9.171, 1.807, 7.586], [7.974, 6.078, 5.472], [4.487, 0.522, 11.08], [6.774, 4.021, 6.45], [9.333, 6.546, 8.213], [8.547, 1.233, 12.103], [2.059, 8.61, 8.718], [9.528, 9.22, 11.736], [5.366, 3.629, 8.531], [9.66, 6.794, 9.778], [2.837, 3.448, 9.091], [5.263, 7.578, 9.459], [8.251, 4.642, 6.25], [4.376, 4.542, 10.848], [6.511, 6.942, 10.264], [3.871, 0.472, 15.912], [6.03, 10.327, 8.655], [4.247, 4.987, 6.487], [5.884, 0.009, 10.287], [10.263, 1.562, 8.738], [2.689, 8.697, 10.214], [8.074, 7.434, 7.658], [4.642, 2.486, 6.232], [9.298, 1.867, 5.966], [9.106, 3.44, 5.528], [0.606, 0.792, 12.138], [2.879, 0.58, 6.14], [6.56, 2.101, 16.45], [0.458, 6.634, 10.788], [4.71, 0.629, 8.114], [7.489, 8.835, 5.545], [4.647, 3.731, 13.552], [4.408, 0.924, 6.524], [1.536, 7.845, 10.973], [1.18, 2.187, 12.706], [7.22, 0.104, 7.601], [5.244, 4.263, 12.172], [5.75, 8.758, 8.418], [9.016, 5.047, 7.639], [2.831, 7.26, 6.584], [1.812, 3.037, 11.495], [3.094, 10.219, 10.649], [1.318, 0.357, 6.52], [1.547, 7.996, 7.31], [1.531, 3.704, 10.047], [5.916, 5.711, 12.559], [1.199, 5.268, 10.32], [7.268, 7.373, 6.225], [4.265, 6.544, 6.907], [9.987, 2.609, 16.614], [5.257, 3.793, 6.919], [1.049, 0.831, 8.057], [7.131, 6.349, 11.646], [5.643, 7.14, 6.265], [7.098, 10.354, 5.989], [4.357, 2.003, 10.492], [4.132, 8.007, 10.52], [0.276, 7.023, 7.593], [9.703, 0.287, 11.477], [8.16, 5.13, 11.353], [0.214, 2.973, 9.423], [8.124, 0.929, 5.328], [9.365, 7.938, 12.719], [6.931, 9.194, 16.738], [0.27, 1.497, 22.091], [0.27, 6.752, 22.089], [5.523, 2.65, 22.512], [4.471, 3.45, 16.015], [4.196, 1.679, 14.389], [9.024, 7.902, 22.514], [9.021, 9.337, 20.985], [3.862, -0.092, 17.833], [8.983, 9.348, 18.863], [2.015, 7.9, 22.515], [7.27, 6.753, 22.094], [7.27, 0.248, 20.504], [3.769, 0.248, 20.502], [2.02, 4.086, 20.992], [5.521, 7.901, 22.521], [9.021, 5.459, 22.462], [7.97, 1.226, 16.592], [6.164, 1.935, 14.905], [3.835, 8.287, 17.018], [5.773, 7.634, 16.606], [5.92, 4.669, 15.136], [7.33, -0.136, 18.27], [5.527, 4.164, 18.889], [7.274, 2.974, 20.698], [3.77, 5.499, 20.507], [0.273, 5.49, 20.509], [4.674, 6.372, 15.177], [0.272, 2.965, 20.7], [3.77, 6.75, 22.093], [5.517, 0.21, 22.459], [2.019, 9.335, 20.984], [0.831, 0.132, 17.474], [0.27, 8.214, 20.691], [2.023, 5.457, 22.464], [5.522, 4.09, 20.988], [8.941, 6.595, 18.191], [0.811, 1.881, 18.245], [9.76, 8.338, 14.209], [5.52, 9.338, 20.99], [9.024, 4.088, 20.991], [7.329, 5.32, 18.278], [5.468, 9.616, 18.875], [10.47, 8.263, 16.406], [0.337, 8.851, 18.176], [1.99, 2.747, 16.665], [2.018, 2.647, 22.52], [6.98, 3.643, 16.752], [3.771, 2.973, 20.703], [3.33, 5.601, 17.444], [1.69, 3.936, 18.891], [3.474, 7.227, 18.713], [6.387, 3.163, 11.769], [9.019, 0.207, 22.458], [3.771, 8.221, 20.704], [0.27, 0.241, 20.506], [2.873, 1.517, 18.557], [8.994, 4.196, 18.872], [7.269, 5.5, 20.51], [7.653, 4.235, 14.12], [2.639, 6.266, 15.558], [9.021, 2.649, 22.517], [5.518, 5.459, 22.462], [5.697, 1.401, 17.661], [7.271, 1.504, 22.087], [0.043, 5.489, 18.316], [7.269, 8.222, 20.703], [2.019, 0.205, 22.456], [3.769, 1.5, 22.088], [0.93, 3.605, 15.273], [2.397, 9.19, 18.884], [9.176, 1.517, 18.519], [-0.055, 3.077, 13.398], [2.248, 4.786, 14.427], [3.711, 3.479, 17.97], [0.674, 5.255, 16.392], [9.029, 1.868, 17.231], [1.526, 7.676, 14.744], [5.61, 6.86, 18.423], [4.539, 0.642, 12.694], [1.412, 6.997, 18.526], [0.281, 8.089, 15.103], [2.16, 2.057, 13.973], [8.321, 3.305, 12.483]]}, "run_times": ["melt and quench of 2 cells with the learned potential PET-MAD, 64 runs (156 atoms): 2,902 to 4,770 s each on 4 vCPUs (AMD EPYC).", "r²SCAN relaxation, 127 runs (156 atoms): 248 to 3,036 s each on 16 vCPUs (AMD EPYC, Intel Xeon).", "HSE06 single point, 4 runs (156 atoms): 382 to 562 s each on 16 vCPUs (AMD EPYC)."]}